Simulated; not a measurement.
{"formula": "BaI2", "space_group": "Pnma", "property": "relaxed structure and ground state", "method": {"name": "LDA", "program": "dft", "in_general": "The crystal is relaxed with density functional theory in a plane-wave PAW code, using LDA, the local density approximation, with spin. DFT starts from a learned potential's guess (PET-MAD or PET-OMat) where that lies near the starting structure, and from the starting structure too where the guess goes far. A few collinear magnetic orders are tried wherever a moment survives, and the relaxation keeps the starting symmetry unless such an order lowers it. All this is at 0 K, for perfectly ordered crystals, without zero-point energy, spin–orbit coupling, a Hubbard U or long-range dispersion forces.", "caveats": ["Spin–orbit coupling, which is left out, may narrow this gap. In our tests on 207 iodides, pooled over methods from PBE and r²SCAN to hybrids and G₀W₀, it took 0.2 eV off the gap in the median, and up to 0.5.", "Its PAW files were made for PBE, and in tests two programs' LDA formation energies typically differed by 0.01 eV per atom, and by 0.02 in oxides."]}, "values": {"volume_Å3_per_atom": 38.55, "density_g_per_cm3": 5.62, "formation_energy_eV_per_atom": -1.846, "band_gap_eV": 2.93, "least_direct_gap_eV": 2.93, "magnetic_order": "none"}, "structure": {"cell": {"a": 8.641, "b": 5.123, "c": 10.448}, "sites": [["Ba", "4c", 0.2498, 0.25, 0.1235], ["I", "4c", 0.0289, 0.25, 0.8311], ["I", "4c", 0.1439, 0.25, 0.4321]], "relaxed_in": "LDA", "starting_structure": "a measured one from the Crystallography Open Database", "before_relaxation": {"space_group": "Pnma", "cell": {"a": 8.922, "b": 5.304, "c": 10.695}, "sites": [["Ba", "4c", 0.2366, 0.25, 0.1215], ["I", "4c", 0.029, 0.25, 0.8387], ["I", "4c", 0.1393, 0.25, 0.4265]]}}, "measured": ["Measured at an unlisted temperature: a = 8.922 Å, b = 5.304 Å and c = 10.695 Å (Brackett et al., Journal of Physical Chemistry 67, 2132, 1963; COD 1527184). The relaxed volume is 8.6% smaller. In the measured cell, the relaxed fractional coordinates put every atom within 0.12 Å of its measured place."], "notes_on_the_results": {"notes": ["Relaxed BaI₂: space group Pnma, 12 atoms in the primitive cell, 38.55 Å³ per atom, 5.62 g/cm³", "Neighbours: Ba has 9 I at 3.35 to 3.86 Å. I1 has 5 Ba (2 at 3.55, 1 at 3.60 and 2 at 3.86 Å). I2 has 4 Ba (1 at 3.35, 2 at 3.38 and 1 at 3.45 Å).", "Formation energy: −1.846 eV per atom, from bcc Ba (space group Im-3m) and solid I₂ (space group Cmce).", "Magnetism: no moments survive from a start with parallel spins.", "Band gap (LDA): 2.93 eV, direct, at Γ. Spin–orbit coupling, which is left out, may narrow this gap. In our tests on 207 iodides, pooled over methods from PBE and r²SCAN to hybrids and G₀W₀, it took 0.2 eV off the gap in the median, and up to 0.5."]}, "run_times": {"this_calculation": ["LDA single point (12 atoms, 24 k-points, spin-polarised): 12 s on 4 vCPUs (AMD EPYC).", "LDA relaxation (12 atoms, 24 k-points, 7 steps): 24 s on 4 vCPUs (AMD EPYC).", "LDA relaxation (12 atoms, 90 k-points, 2 steps): 6 s on 16 vCPUs (AMD EPYC).", "LDA single point with band energies, 2 runs (12 atoms, 24 k-points): 8 s (bands at 14 k-points) and 17 s (bands at 58 k-points) on 4 vCPUs (AMD EPYC).", "Together these used 5.7 vCPU-minutes."]}}